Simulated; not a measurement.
{"formula": "CH7F5N6O2S", "space_group": "P-1", "property": "Bader charges", "method": {"name": "r²SCAN+rVV10, with Bader's analysis of the density", "program": "our DFT code", "known_error": "In our tests on over 100 crystals, our DFT code's and VASP's mean charges of an element differed by 0.01 e in the median, and by about 0.3 e at most, in perchlorates, where our DFT code's match a calculation with all the electrons."}, "notes": ["Sites are numbered by element in the order of the structure's list, and are given only where an element's atoms differ by 0.05 e or more.", "A Bader charge is not an oxidation state: in a salt it's usually smaller, and in an alloy it also counts how the atoms share the space.", "Our own script averages the atoms' charges, and gives any maximum of the density on a bond between two like atoms of a non-metal or metalloid to those atoms.", "The remaining notes are on the crystal's structure and ground state.", "In a crystal of molecules, the gap in r²SCAN+rVV10 was typically 35 to 45% narrower than by G₀W₀ in our tests."], "values": {"mean_charges_e": {"C": 1.84, "H": 0.47, "O": -0.57, "N": -0.7, "S": 3.61, "F": -0.69}, "charges_of_unlike_sites_e": {"H1": 0.49, "H2": 0.47, "H3": 0.51, "H4": 0.51, "H5": 0.49, "H6": 0.43, "H7": 0.42, "N1": 0.65, "N2": -1.28, "N3": -0.57, "N4": -1.32, "N5": -0.94, "N6": -0.71}, "mean_basin_volumes_Å3": {"C": 4.0, "H": 2.9, "O": 14.8, "N": 12.9, "S": 3.5, "F": 13.5}}, "structure": {"cell": {"a": 6.818, "b": 7.579, "c": 8.347, "alpha": 94.46, "beta": 106.92, "gamma": 96.51}, "sites": [["C", "2i", 0.1637, 0.3629, 0.0524], ["H", "2i", 0.0423, 0.8143, 0.8895], ["H", "2i", 0.0501, 0.8344, 0.1005], ["H", "2i", 0.1581, 0.3793, 0.8096], ["H", "2i", 0.1955, 0.393, 0.3066], ["H", "2i", 0.329, 0.5434, 0.965], ["H", "2i", 0.3464, 0.6916, 0.3059], ["H", "2i", 0.5292, 0.5647, 0.3181], ["O", "2i", 0.0707, 0.7551, 0.3767], ["O", "2i", 0.1592, 0.3681, 0.5178], ["N", "2i", 0.0122, 0.7255, 0.5013], ["N", "2i", 0.0236, 0.2158, 0.0201], ["N", "2i", 0.1152, 0.7855, 0.6592], ["N", "2i", 0.2299, 0.428, 0.932], ["N", "2i", 0.2414, 0.4415, 0.2103], ["N", "2i", 0.3922, 0.5922, 0.2428], ["S", "2i", 0.3587, 0.897, 0.708], ["F", "2i", 0.3027, 0.0379, 0.8344], ["F", "2i", 0.3123, 0.0284, 0.566], ["F", "2i", 0.4285, 0.7771, 0.8602], ["F", "2i", 0.4373, 0.7608, 0.5913], ["F", "2i", 0.408, 0.9998, 0.2276]], "relaxed_in": "r²SCAN+rVV10", "starting_structure": "a measured one from the Crystallography Open Database"}, "ground_state": {"method": "r²SCAN+rVV10", "program": "our DFT code", "energy_above_hull_meV_per_atom": 402, "magnetic_order": "none"}, "notes_on_the_results": {"notes": ["The remaining notes are on the crystal's structure and ground state.", "Its volume ends 8% smaller and its cell's b ends 6% shorter than in the measured structure from which it began. The calculation leaves out thermal and zero-point expansion."]}, "run_times": {"this_property": ["Our DFT code, r²SCAN+rVV10 single point with Bader charges (44 atoms, 112 k-points): 36 s on 16 vCPUs (Intel Xeon)."]}}